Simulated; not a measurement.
{"formula": "LaEuPd2", "space_group": "Amm2", "property": "magnetic ground state among collinear orders", "method": {"name": "r²SCAN", "program": "dft", "known_error": "On compounds whose moments are Eu's in our tests, it told rightly whether a magnet has a net moment or is an antiferromagnet in 40 of 65, gave a net moment to 25 of the 51 antiferromagnets, and gave moments to all 6 that have no magnetic order. Its competing phases and elements may have used any of our builds. Put on one zero, their energies agreed within 0.13 meV per atom in nine of ten, but about one magnetic run in fifty ended in another state."}, "notes": ["The moments are spins alone, and a site's is that within a sphere whose radius is about 0.4 of its atom's shortest bond.", "The polarisation is averaged over about 0.1 eV.", "Eu's filled 4f levels lie too high, and can add states of one spin at the Fermi level, so the polarisation may be far too large.", "r²SCAN puts Eu's filled 4f levels too high, which narrows the gap of a compound of divalent Eu or closes it, and its volume can be 5% too small.", "r²SCAN can choose the wrong magnetic order in a metal."], "caution": "Some of these results are doubtful; see the notes after them.", "values": {"magnetic_order": "ferromagnetic", "kind_of_order_is_decided_in_this_method": false, "net_moment_μB_per_formula_unit": 7.2, "magnetisation_T": 0.83, "site_moments_μB": {"La": 0.06, "Eu": 6.78}, "spin_polarisation_at_fermi_level_percent": 33, "list_of_orders": [{"order": "parallel spins", "energy_meV_per_magnetic_atom": 0}, {"order": "spins opposed in none of the Eu–Eu pairs at 4.01 Å, none at 4.53 Å and all at 5.90 Å", "energy_meV_per_magnetic_atom": 0.4}, {"order": "spins opposed in none of the Eu–Eu pairs at 4.01 Å, all at 4.53 Å and none at 5.90 Å", "energy_meV_per_magnetic_atom": 2.6}, {"order": "spins opposed in all of the Eu–Eu pairs at 4.01 Å, none at 4.53 Å and half at 5.90 Å", "energy_meV_per_magnetic_atom": 4.8}]}, "structure": {"cell": {"a": 4.521, "b": 4.012, "c": 11.122}, "sites": [["La", "2a", 0, 0, 0], ["Eu", "2b", 0.5, 0, 0.2734], ["Pd", "2a", 0, 0, 0.7187], ["Pd", "2b", 0.5, 0, 0.5524]], "relaxed_in": "r²SCAN", "starting_structure": "a calculated one from the Open Quantum Materials Database"}, "ground_state": {"method": "r²SCAN", "program": "dft", "energy_above_hull_meV_per_atom": 0}, "notes_on_the_results": {"notes": ["By their coarse meshes of k-points, the list's energies can be several meV off.", "The magnetic order is undecided, since the lowest states are too close to rank with confidence. One of them has opposed spins and no net moment, and the values are for another.", "This is the lowest state found from six collinear starts. The list's distances and energies, per Eu, are from rougher runs with fewer k-points, on the structure relaxed from parallel spins. With the full k-points, and relaxed only where that promised a gain, the best other state lies 2.5 meV per Eu higher. The list leaves out further states, from +7.7 up."]}}